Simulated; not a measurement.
{"title": "CH₃Cl breaking its C–Cl bond, on bare wurtzite ZnO(10-10)", "sort": "an etchant's dissociation", "process": "chemical etching, by neutral molecules or atoms in a vacuum, with no ions, light or solvent", "equation": "the surface + CH₃Cl(g) → CH₃ (on 1 O) + Cl (on 2 Zn)", "notation": "A star marks an atom that is bound to the rest of the solid, a dot a dangling bond, and (g) one molecule or atom in the gas.", "surface": "bare wurtzite ZnO(10-10).", "molecules": ["CH₃Cl, chloromethane"], "series": [{"series": "A molecule breaks one of its bonds on a bare surface (the surface: bare wurtzite ZnO(10-10))", "what_changes": "the etchant", "here": "CH₃Cl"}, {"series": "A molecule breaks one of its bonds on a bare surface (the etchant: CH₃Cl)", "what_changes": "the surface and its site", "here": "bare wurtzite ZnO(10-10)"}], "method": {"slab": "The slab was cut from the bulk crystal, with 4 bilayers, of which the lowest 2 are held. Its back is bare and relaxed. For this record DFT relaxed all but the 64 held atoms of the slab's 128 (Zn₆₄O₆₄), in a periodic cell of 12.90 by 10.39 Å at 90° (1.34 nm²) that is 25 Å high. The cell's sides and the held atoms' places were set beforehand, with our DFT code, another plane-wave PAW code.", "dft": "Plane-wave PAW DFT in VASP 6.6.1, with a cutoff of 500 eV, the Γ point alone, Gaussian smearing of 0.01 eV and a dipole correction. Each gas is one molecule in a box, at the same cutoff. The PAW datasets are VASP's C_GW_new, Cl_h, H_GW, O_GW_new and Zn_GW, whose projectors are applied in real space on slabs. Structures were converged on r²SCAN+rVV10's own forces, to 0.03 eV/Å unless a doubt says otherwise, by our optimiser, in which a learned potential only chooses the next point. Each energy is then a single point from a fresh start, with its total moment held at a whole number. Where a closed shell on a slab had orbitals that polarise easily, or a narrow gap, a start with opposed moments was tried too, and a triplet if that won, if the gap was narrow or, in r²SCAN+rVV10, if one atom had filled and empty levels close together. A molecule with a small gap was tried at other total moments. Other methods began from r²SCAN+rVV10's moments, and on a slab kept an open shell's total. The lowest state is given, and that search can miss a lower one. The values in HSE06-D3(BJ), rev-vdW-DF2 and RPBE are such single points on r²SCAN+rVV10's structures, and not those methods' own minima or saddles. RPBE has no dispersion term, so can put a state that dispersion binds, as it does a large adsorbed molecule, far too high. Short launches in RPBE start each run, seed its spins, and print the charges of r²SCAN+rVV10's orbitals, which they then hold still. Their energies and forces, of which VASP can warn, aren't used. HSE06's exact exchange is on VASP's coarser grid (PRECFOCK = Fast), which by an estimate puts about 1% of such cases off by 0.02 to 0.05 eV, or over 10% of a small value.", "search": "Paths were searched with the potential PET-MAD (PET-MAD-S 1.6, learned from r²SCAN without spin), with D3(BJ) added. From 3 choices of reacting atoms it relaxed 102 poses with the bonds half made, tried to climb from 8 of them to saddles, and drove the bonds from 10 other starts, and found 15 paths, repeats included. 4 of the lowest paths were then tried in DFT. The record gives one that runs downhill from the gas if there is one, and otherwise the lowest, preferring those without side reactions. Each saddle has a negative curvature in DFT, and was followed down on both sides. A lower path, or another reaction altogether, may exist. Any barrier between the gas and the path's start wasn't searched for in DFT. Beside those counts, a second search from 26 new starts, with another learned potential, offered DFT one further path. The path that is given came from it. The lowest product was sought from poses of the whole gas, and then by 200 relaxations in another learned potential, with the fragments set down at random sites or as in like cases' products. DFT relaxed 3 of the forms that those searches gave. The times that are listed leave out those searches' runs on the potentials.", "zero_point_terms": "They are harmonic, from the vibrations of 13 atoms at and around the reacting bonds, with all the others held. DFT's are from central differences of 0.03 Å, which soften the turning of an X–H, so that a free H₂'s or HF's reads up to about 200i cm⁻¹. "}, "known_errors": ["This sort of step hasn't been checked against measurements. Where 17 saddles from the same search were set against experiments, mostly for small molecules on silicon and metals, r²SCAN+rVV10's energy from the gas was off by 0.38 eV on average (70% of their mean size), and too low in 16. These checks, and any counts of repeated searches, are from calculations in our DFT code, another code. The quickest 26 of 28 steps that were searched afresh in both codes had the same sort of outcome, though in one a search found only a part of the path. Their r²SCAN+rVV10 barriers and other energies differed by a mean 0.018 eV (under 2%), and by at most 0.05 eV but for two reaction energies (0.13 and 0.28 eV), whose searches probably found different products. The other 2 weren't compared.", "In a random 44 steps with a whole barrier, a harder search from another seed moved that by a mean 0.04 eV (3%), and lowered no highest saddle by over 0.05 eV, but in two it found only a barrier 0.3 or 0.5 eV (5 or 48%) higher. Of eight with a partial or stray path, it lowered one by 1.05 eV (75% of those barriers' mean). Of 11 with no barrier, it gave a saddle in one. ", "Energies are electronic ones, extrapolated to no smearing, with no zero-point, thermal or entropy terms and no spin–orbit coupling. They hold for this slab and coverage, and the slab's size wasn't varied for this case.", "The usual search tries only some starts, at nearby pairs of sites, so for a dissociation it can miss a much easier route, such as an attack from another side or by a farther atom."], "reacting_bonds": {"mechanism_searched": "One C–Cl bond parts. The halves were drawn towards open atoms of the surface, but are free to end anywhere, or to part further.", "site_and_mechanism": "with Cl drawn to Zn and C to O", "bonds_to_break": ["Cl133–C129"], "pairs_that_the_search_drew_together": ["Zn113–Cl133", "O122–C129"]}, "outcome": "One saddle was found on the path. The lowest product found with no other bond of the gas parted is another form of CH₃ (on 1 O) + Cl (on 2 Zn).", "values": [{"quantity": "barrier", "definition": "The energy of the saddle less that of the path's start.", "eV": {"r²SCAN+rVV10": 1.19, "HSE06-D3(BJ)": 1.39, "rev-vdW-DF2": 1.16, "RPBE": 1.28}, "agreement": "The slab's 3 methods with dispersion span 0.23 eV, or 19% of r²SCAN+rVV10's value.", "zero_point_term_to_add_eV": {"r²SCAN+rVV10": -0.03}}, {"quantity": "saddle's energy from the gas", "definition": "The energy of the saddle less that of the reactants apart. It's negative where the saddle lies below the gas's level.", "eV": {"r²SCAN+rVV10": 0.41, "HSE06-D3(BJ)": 0.65, "rev-vdW-DF2": 0.51, "RPBE": 1.17}, "agreement": "The slab's 3 methods with dispersion agree on the sign, and span 0.24 eV, or 59% of r²SCAN+rVV10's value. RPBE, without dispersion, has the same sign as r²SCAN+rVV10.", "zero_point_term_to_add_eV": {"r²SCAN+rVV10": 0.0}}, {"quantity": "reverse barrier", "definition": "The energy of the saddle less that of the path's end.", "eV": {"r²SCAN+rVV10": 2.04, "HSE06-D3(BJ)": 2.24, "rev-vdW-DF2": 1.91, "RPBE": 1.93}, "agreement": "The slab's 3 methods with dispersion span 0.33 eV, or 16% of r²SCAN+rVV10's value.", "zero_point_term_to_add_eV": {"r²SCAN+rVV10": -0.05}}, {"quantity": "adsorption energy", "definition": "The energy of the path's start less that of the reactants apart. It's negative where the gas binds, before it reacts. Only places near the reacting sites were searched.", "eV": {"r²SCAN+rVV10": -0.77, "HSE06-D3(BJ)": -0.74, "rev-vdW-DF2": -0.65, "RPBE": -0.12}, "agreement": "The slab's 3 methods with dispersion agree on the sign, and span 0.12 eV, or 16% of r²SCAN+rVV10's value. RPBE, without dispersion, has the same sign as r²SCAN+rVV10.", "zero_point_term_to_add_eV": {"r²SCAN+rVV10": 0.03}}, {"quantity": "reaction energy", "definition": "The energy of the path's end less that of the reactants apart. It's negative where the step releases energy. The product is the minimum in which this path ends, and may not be the lowest.", "eV": {"r²SCAN+rVV10": -1.63, "HSE06-D3(BJ)": -1.59, "rev-vdW-DF2": -1.4, "RPBE": -0.76}, "agreement": "The slab's 3 methods with dispersion agree on the sign, and span 0.23 eV, or 14% of r²SCAN+rVV10's value. RPBE, without dispersion, has the same sign as r²SCAN+rVV10.", "zero_point_term_to_add_eV": {"r²SCAN+rVV10": 0.06}}, {"quantity": "reaction energy to the lowest product found", "definition": "The energy of the same bond's splitting, to the lowest product of a separate search over sites and conformers, which a learned potential proposed and DFT relaxed. No path to that product was calculated. This case's series take this value. In it C129 is bonded to H130, H132, H131 and O121; Cl133 is bonded to Zn113 and Zn115.", "eV": {"r²SCAN+rVV10": -1.97, "HSE06-D3(BJ)": -1.93, "rev-vdW-DF2": -1.73, "RPBE": -1.06}, "agreement": "The slab's 3 methods with dispersion agree on the sign, and span 0.24 eV, or 12% of r²SCAN+rVV10's value. RPBE, without dispersion, has the same sign as r²SCAN+rVV10."}], "rate_constants": {"about": "log₁₀ of rates in s⁻¹ over one saddle at one site, by harmonic transition-state theory. Each takes its method's energies, and r²SCAN+rVV10's quantum vibrations of the atoms that the zero-point terms cover, with those under 50 cm⁻¹ raised to that. The spread is that of the methods with dispersion. It isn't the whole error, since tunnelling, other paths, anharmonic motion and the other atoms' entropy are left out. None is given where a barrier is too low for the theory, or from a molecule that the method binds by under 3kT. They haven't been checked against measurements, and aren't rates of growth or etching.", "tables": [{"of": "From the gas over the saddle. It's for a free site and an ideal gas at 1 Torr, and holds while adsorbed molecules mostly desorb again. None is given where they would mostly fill the site.", "rates": [{"celsius": 25, "log10_per_second": {"r²SCAN+rVV10": null, "HSE06-D3(BJ)": null, "rev-vdW-DF2": -7.3, "RPBE": -18.5}}, {"celsius": 250, "log10_per_second": {"r²SCAN+rVV10": -2.4, "HSE06-D3(BJ)": -4.7, "rev-vdW-DF2": -3.3, "RPBE": -9.6}, "spread_in_decades": 2.3}, {"celsius": 600, "log10_per_second": {"r²SCAN+rVV10": -0.3, "HSE06-D3(BJ)": -1.7, "rev-vdW-DF2": -0.9, "RPBE": -4.7}, "spread_in_decades": 1.4}]}, {"of": "From the path's start over the saddle. The molecule can desorb instead, so this doesn't rank gases by how readily they react.", "rates": [{"celsius": 25, "log10_per_second": {"r²SCAN+rVV10": -7.8, "HSE06-D3(BJ)": -11.2, "rev-vdW-DF2": -7.3, "RPBE": -9.4}, "spread_in_decades": 3.9}, {"celsius": 250, "log10_per_second": {"r²SCAN+rVV10": 0.7, "HSE06-D3(BJ)": -1.2, "rev-vdW-DF2": 1.0, "RPBE": null}, "spread_in_decades": 2.2}, {"celsius": 600, "log10_per_second": {"r²SCAN+rVV10": 5.3, "HSE06-D3(BJ)": 4.1, "rev-vdW-DF2": 5.5, "RPBE": null}, "spread_in_decades": 1.4}]}, {"of": "Backwards from the path's end over the saddle.", "rates": [{"celsius": 25, "log10_per_second": {"r²SCAN+rVV10": -21.0, "HSE06-D3(BJ)": -24.4, "rev-vdW-DF2": -18.8, "RPBE": -19.0}, "spread_in_decades": 5.6}, {"celsius": 250, "log10_per_second": {"r²SCAN+rVV10": -6.4, "HSE06-D3(BJ)": -8.3, "rev-vdW-DF2": -5.1, "RPBE": -5.2}, "spread_in_decades": 3.2}, {"celsius": 600, "log10_per_second": {"r²SCAN+rVV10": 1.5, "HSE06-D3(BJ)": 0.3, "rev-vdW-DF2": 2.2, "RPBE": 2.1}, "spread_in_decades": 1.9}]}]}, "states": {"about": "All of these are r²SCAN+rVV10's, unless a key names another method. An atom's number is its place in the cell, and a bonded neighbour is any atom within about 1.3 times the sum of the covalent radii, which at a saddle can be a mere contact. Energies count from the surface before the step, with any arriving gas far away. An imaginary wavenumber is from DFT's curvature along a direction that the optimiser's model gave, so its size is roughly a lower limit. Stiff vibrations are the harmonic ones above 1300 cm⁻¹, of the atoms around the reacting bonds alone. A slab's gap and edges are those of the whole thin slab at its k-points, surface states and underside included, so they aren't the material's own. Where a molecule has no bound empty level, its LUMO is a state of its box. The dipole is the whole cell's, and is positive where its positive end is on top. Bader's charges are from VASP's smooth valence density, in basins that critic2 found, and in tests lay up to 0.23 e from those of our DFT code (about 6% of Si's, and 10% of H's). ", "in_order": [{"state": "the surface before the step", "is": "a minimum", "bonded_neighbours_Å": {"Zn113": "O121 1.84, O107 1.91, O105 1.91", "O122": "Zn114 1.84, Zn100 1.91, Zn98 1.91"}, "bader_charges_e": {"Zn113": 1.22, "O122": -1.22}, "gap_eV": {"r²SCAN+rVV10": 1.23, "HSE06-D3(BJ)": 2.51}, "band_edges_from_the_vacuum_eV": {"r²SCAN+rVV10": {"highest_filled": -5.91, "lowest_empty": -4.68}, "HSE06-D3(BJ)": {"highest_filled": -6.72, "lowest_empty": -4.21}}, "dipole_e_Å": -0.02}, {"state": "the arriving gas", "is": "a molecule of CH₃Cl", "lengths_Å": {"Cl133–C129": 1.78}, "stiff_vibrations_per_cm": [1367, 1470, 1471, 3061, 3165, 3166], "bonded_neighbours_Å": {"C129": "H130 1.09, H131 1.09, H132 1.09, Cl133 1.78", "Cl133": "C129 1.78"}, "bader_charges_e": {"C129": 0.17, "Cl133": -0.28}, "homo_lumo_gap_eV": {"r²SCAN+rVV10": 7.01, "HSE06-D3(BJ)": 7.53}}, {"state": "the path's start", "is": "a minimum", "energy_eV": -0.77, "lengths_Å": {"Cl133–C129": 1.81, "Zn113–Cl133": 2.48, "O122–C129": 3.07}, "stiff_vibrations_per_cm": [1376, 1445, 1467, 3048, 3156, 3185], "bonded_neighbours_Å": {"Zn113": "O121 1.87, O107 1.95, O105 1.95, Cl133 2.48", "O122": "Zn114 1.85, Zn100 1.92, Zn98 1.92", "C129": "H130 1.09, H132 1.09, H131 1.09, Cl133 1.81", "Cl133": "C129 1.81, Zn113 2.48"}, "bader_charges_e": {"Zn113": 1.24, "O122": -1.22, "C129": 0.04, "Cl133": -0.29, "sum over the atoms from the gas": 0.06}, "gap_eV": {"r²SCAN+rVV10": 1.24, "HSE06-D3(BJ)": 2.52}, "dipole_e_Å": 0.31}, {"state": "the saddle", "is": "a saddle", "energy_eV": 0.41, "lengths_Å": {"Cl133–C129": 2.27, "Zn113–Cl133": 2.35, "O122–C129": 2.06}, "imaginary_wavenumber_per_cm": 495, "stiff_vibrations_per_cm": [1343, 1419, 3126, 3297, 3387], "bonded_neighbours_Å": {"Zn113": "O121 1.89, O107 2.03, O105 2.03, Cl133 2.35", "O122": "Zn114 1.89, Zn100 1.98, Zn98 1.98", "C129": "H132 1.07, H131 1.07, H130 1.08", "Cl133": "Zn113 2.35"}, "bader_charges_e": {"Zn113": 1.24, "O122": -1.16, "C129": 0.1, "Cl133": -0.49, "sum over the atoms from the gas": -0.07}, "gap_eV": {"r²SCAN+rVV10": 1.25, "HSE06-D3(BJ)": 2.53}, "dipole_e_Å": -0.06}, {"state": "the path's end", "is": "a minimum", "energy_eV": -1.63, "lengths_Å": {"Cl133–C129": 3.39, "Zn113–Cl133": 2.37, "O122–C129": 1.45}, "stiff_vibrations_per_cm": [1456, 1473, 1481, 2991, 3082, 3114], "bonded_neighbours_Å": {"Zn113": "O121 1.90, O107 1.99, O105 2.02, Cl133 2.37", "O122": "C129 1.45, Zn114 1.98, Zn98 2.06, Zn100 2.10", "C129": "H131 1.09, H132 1.09, H130 1.10, O122 1.45", "Cl133": "Zn113 2.37, Zn115 2.38"}, "bader_charges_e": {"Zn113": 1.24, "O122": -1.19, "C129": 0.44, "Cl133": -0.62, "sum over the atoms from the gas": -0.08}, "gap_eV": {"r²SCAN+rVV10": 1.24, "HSE06-D3(BJ)": 2.49}, "dipole_e_Å": -0.04, "other_bonds_since_the_reactants": "Zn115–Cl133 formed"}]}, "structures": {"about": "Positions in Å of the reacting groups and the atoms that hold them, with the vacuum along +z. The minima and saddles are r²SCAN+rVV10's. The slab is periodic in its plane, so two bonded atoms may be printed a cell apart.", "the path's start": "Zn98 0.02 -0.02 14.48; Zn100 3.24 -0.01 14.51; O105 0.01 1.94 14.35; O107 3.20 1.95 14.40; Zn113 1.59 2.70 15.20; Zn114 1.64 -2.45 14.96; Zn115 4.83 2.76 14.99; O121 1.63 4.57 15.32; O122 1.63 -0.64 15.34; C129 0.43 0.59 17.88; H130 0.34 0.50 18.96; H131 -0.53 0.48 17.38; H132 1.16 -0.08 17.45; Cl133 1.02 2.28 17.58", "the saddle": "Zn98 0.05 -0.02 14.42; Zn100 3.19 -0.02 14.42; O105 0.12 1.96 14.46; O107 3.12 1.96 14.46; Zn113 1.62 2.91 15.45; Zn114 1.62 -2.69 14.97; Zn115 4.81 2.69 15.01; O121 1.62 4.79 15.25; O122 1.62 -0.83 15.31; C129 1.62 0.41 16.95; H130 1.62 -0.23 17.82; H131 0.66 0.69 16.55; H132 2.57 0.69 16.55; Cl133 1.61 2.52 17.77", "the path's end": "Zn98 -0.05 0.04 14.43; Zn100 3.30 0.04 14.43; O105 0.10 1.98 14.49; O107 3.18 1.94 14.23; Zn113 1.75 2.77 15.36; Zn114 1.63 -2.69 14.84; Zn115 4.69 2.65 15.36; O121 1.61 4.65 15.25; O122 1.60 -0.77 15.35; C129 1.53 -0.69 16.80; H130 0.85 -1.46 17.18; H131 1.16 0.28 17.10; H132 2.53 -0.83 17.22; Cl133 3.19 2.24 17.17"}, "run_times": ["search for the step's paths with the learned potential PET-MAD and D3(BJ) (133 atoms): 1,190 s on 16 vCPUs (AMD EPYC).", "starts for a second search with the learned potential PET-MAD and D3(BJ) (133 atoms): 212 s on 8 vCPUs (AMD EPYC).", "searches for saddles and their ends with a learned potential, and not DFT (133 atoms): 36 s on one shared H100.", "single points on a second search's paths with the learned potential PET-MAD and D3(BJ) (133 atoms): 38 s on 4 vCPUs (AMD EPYC).", "r²SCAN+rVV10 relaxation in VASP, with the learned potential PET-MAD choosing the steps, 6 runs (128 to 133 atoms): 715 to 1,612 s each on 32 vCPUs (AMD EPYC, Intel Xeon).", "r²SCAN+rVV10 single point in VASP, after a rough start in RPBE, 9 runs (128 to 133 atoms): 525 to 1,045 s each on 32 vCPUs (AMD EPYC, Intel Xeon).", "r²SCAN+rVV10 relaxation of a molecule in VASP, with the learned potential PET-MAD choosing the steps (5 atoms): 103 s on 8 vCPUs (AMD EPYC).", "r²SCAN+rVV10 single point of a molecule in VASP, after a rough start in RPBE (5 atoms): 135 s on 8 vCPUs (AMD EPYC).", "r²SCAN+rVV10 search for saddles and their ends in VASP, with the learned potential PET-MAD choosing the steps (133 atoms): 18,696 s on 32 vCPUs (AMD EPYC).", "rev-vdW-DF2 single point in VASP, after a rough start in RPBE, 5 runs (128 to 133 atoms): 597 to 1,964 s each on 16 vCPUs (AMD EPYC, Intel Xeon).", "RPBE single point in VASP, after a rough start in RPBE, 5 runs (128 to 133 atoms): 631 to 2,104 s each on 16 vCPUs (AMD EPYC, Intel Xeon).", "HSE06-D3(BJ) single point in VASP, after a rough start in RPBE, 5 runs (128 to 133 atoms): 1,227 to 2,132 s each on 32 vCPUs (AMD EPYC, Intel Xeon).", "rev-vdW-DF2 single point of a molecule in VASP, after a rough start in RPBE (5 atoms): 41 s on 8 vCPUs (AMD EPYC).", "RPBE single point of a molecule in VASP, after a rough start in RPBE (5 atoms): 19 s on 8 vCPUs (AMD EPYC).", "HSE06-D3(BJ) single point of a molecule in VASP, after a rough start in RPBE (5 atoms): 31 s on 8 vCPUs (AMD EPYC).", "r²SCAN+rVV10 force constants by finite differences in VASP, 4 runs (128 to 133 atoms): 9,687 to 18,176 s each on 32 vCPUs (AMD EPYC).", "r²SCAN+rVV10 force constants by finite differences in VASP (5 atoms): 600 s on 8 vCPUs (AMD EPYC)."]}